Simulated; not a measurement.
{"formula": "Cu3ZnAl2", "space_group": "P4/mmm", "property": "relaxed structure and formation energy", "method": {"name": "r²SCAN", "program": "dft", "known_error": "On alloys and other crystals with few anions or none in our tests, it missed measured formation enthalpies by 0.05 eV per atom and volumes by 1.5% on average. Its competing phases and elements may have used any of our builds. Put on one zero, their energies agreed within 0.13 meV per atom in nine of ten, but about one magnetic run in fifty ended in another state."}, "notes": ["A learned potential took the relaxation's first steps, and DFT finished it. No distortion of lower symmetry was looked for, except any that an order of spins or orbitals brings, so the crystal may be unstable against one.", "The hull is built from a list of measured and predicted phases of these elements, in the same method. Most of those were relaxed by a learned potential and then loosely by DFT, which in a few left the potential's cell as it was.", "In our tests the cohesive energies of 22 transition metals missed by 0.4 eV per atom on average, and a compound carries its elements' errors in proportion.", "The states at the Fermi level are averaged over about 0.1 eV.", "A label such as Cu1 counts that element's sites, in the structure's order.", "The formation energy is relative to fcc Cu, hcp Zn and fcc Al."], "values": {"formation_energy_eV_per_atom": -0.182, "energy_above_hull_meV_per_atom": 24, "cohesive_energy_eV_per_atom": 3.57, "band_gap_eV": 0.0, "states_at_fermi_level_per_eV_per_atom": 0.19, "unenhanced_sommerfeld_coefficient_mJ_per_K2_per_mol_of_atoms": 0.46, "density_g_per_cm3": 6.75, "volume_Å3_per_atom": 12.71, "magnetic_order": "none", "dimensions_of_bonding": 3, "is_polar": false, "nearest_neighbours_Å": {"Cu–Al": 2.53, "Cu–Zn": 2.55}, "neighbours": {"Cu1": "8 Al at 2.56 Å and 6 Cu (2 at 2.86 and 4 at 2.98 Å)", "Cu2": "4 Al at 2.53 Å, 4 Zn at 2.55 Å and 6 Cu (1 at 2.85, 1 at 2.86 and 4 at 2.98 Å)", "Zn": "8 Cu at 2.55 Å, 2 Al at 2.83 Å and 4 Zn at 2.98 Å", "Al": "8 Cu (4 at 2.53 and 4 at 2.56 Å), 1 Zn at 2.83 Å and 5 Al (1 at 2.91 and 4 at 2.98 Å)"}, "lowest_mixture_of_other_formulas": [{"formula": "CuAl", "space_group": "C2/m", "share_of_atoms": 0.567, "formation_energy_eV_per_atom": -0.238, "structure_is_from": "the Materials Project"}, {"formula": "Cu5Zn8", "space_group": "I-43m", "share_of_atoms": 0.271, "formation_energy_eV_per_atom": -0.126, "structure_is_from": "the Materials Project"}, {"formula": "Cu9Al4", "space_group": "P-43m", "share_of_atoms": 0.163, "formation_energy_eV_per_atom": -0.23, "structure_is_from": "the Materials Project"}], "energy_above_that_mixture_meV_per_atom": 24}, "structure": {"cell": {"a": 2.982, "c": 8.577}, "sites": [["Cu", "1a", 0, 0, 0], ["Cu", "2g", 0, 0, 0.3336], ["Zn", "1d", 0.5, 0.5, 0.5], ["Al", "2h", 0.5, 0.5, 0.1697]], "relaxed_in": "r²SCAN", "before_relaxation": {"source": "a calculated one from the Alexandria database", "space_group": "P4/mmm", "cell": {"a": 3.045, "c": 8.555}, "sites": [["Cu", "1a", 0, 0, 0], ["Cu", "2g", 0, 0, 0.3313], ["Zn", "1d", 0.5, 0.5, 0.5], ["Al", "2h", 0.5, 0.5, 0.1666]]}}, "notes_on_the_results": {"notes": ["Another structure of this formula, one from Alexandria in space group Imma, lies 3 meV per atom below the crystal, which counts as a tie, and has nearly the same volume.", "No lower state came from starting with parallel spins."]}, "run_times": {"relaxation_and_ground_state": ["The learned potential PET-MAD, first guess at the structure, which DFT may not use (6 atoms): 10 s on 4 vCPUs (Intel Xeon).", "r²SCAN single point, 5 runs (6 atoms): from 6 s (392 k-points, light settings) to 11 s (1,152 k-points) on 4 vCPUs (Intel Xeon), summing to 46 s.", "r²SCAN relaxation (6 atoms, 486 k-points, 6 steps): 12 s on 4 vCPUs (Intel Xeon).", "r²SCAN relaxation (6 atoms, 1,152 k-points, 6 steps): 10 s on 16 vCPUs (Intel Xeon).", "r²SCAN single point with band energies (6 atoms, 588 k-points, bands at 256 k-points): 15 s on 4 vCPUs (Intel Xeon).", "Together these used 8.2 vCPU-minutes."]}}